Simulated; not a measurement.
{"formula": "Sr6RhRu2O12", "space_group": "C2/m", "property": "relaxed structure and formation energy", "method": {"name": "r²SCAN", "program": "dft", "known_error": "On oxides and halides in our tests, it missed measured formation enthalpies by 0.07 eV per atom and volumes by 1% on average. Its competing phases and elements may have used any of our builds. Put on one zero, their energies agreed within 0.13 meV per atom in nine of ten, but about one magnetic run in fifty ended in another state."}, "notes": ["A learned potential took the relaxation's first steps, and DFT finished it. No distortion of lower symmetry was looked for, except any that an order of spins or orbitals brings, so the crystal may be unstable against one.", "The hull is built from a list of measured and predicted phases of these elements, in the same method. Most of those were relaxed by a learned potential and then loosely by DFT, which in a few left the potential's cell as it was.", "In our tests the cohesive energies of 22 transition metals missed by 0.4 eV per atom on average, and a compound carries its elements' errors in proportion.", "A label such as Sr1 counts that element's sites, in the structure's order.", "The formation energy is relative to fcc Sr (ferromagnetic in r²SCAN, unlike the real metal; the moments lower that metal by about 8 meV per Sr atom), fcc Rh, hcp Ru and O₂ molecules.", "Our list of phases has no other structure of this formula, so none was compared.", "Without a U, r²SCAN can turn an insulating oxide or halide with moments into a metal.", "The calculation leaves out spin–orbit coupling, which is strong on Ru, and can change or remove the moments, and with them the order and any gap.", "r²SCAN can give a metal moments that are too large, or that the real one lacks, and can choose the wrong order."], "caution": "Some of these results are doubtful; see the notes after them.", "structure": {"cell": {"a": 16.519, "b": 5.503, "c": 6.906, "beta": 113.48}, "sites": [["Sr", "4i", 0.1151, 0, 0.7073], ["Sr", "4i", 0.2125, 0, 0.2932], ["Sr", "4i", 0.4518, 0, 0.7104], ["Rh", "2a", 0, 0, 0], ["Ru", "4i", 0.3326, 0, 1.0002], ["O", "4e", 0.25, 0.25, 0], ["O", "4i", 0.0541, 0, 0.3272], ["O", "4i", 0.2789, 0, 0.6783], ["O", "4i", 0.3869, 0, 0.3215], ["O", "8j", 0.0857, 0.2531, 0.0029]], "relaxed_in": "r²SCAN", "before_relaxation": {"source": "a guess, made by putting other elements into another crystal's structure, and relaxing or resizing it with learned potentials", "space_group": "C2/m", "cell": {"a": 16.426, "b": 5.475, "c": 6.923, "beta": 113.27}, "sites": [["Sr", "4i", 0.1146, 0, 0.7067], ["Sr", "4i", 0.2123, 0, 0.2954], ["Sr", "4i", 0.4521, 0, 0.711], ["Rh", "2a", 0, 0, 0], ["Ru", "4i", 0.3302, 0, 0.9998], ["O", "4e", 0.25, 0.25, 0], ["O", "4i", 0.0531, 0, 0.3258], ["O", "4i", 0.2776, 0, 0.6766], ["O", "4i", 0.3868, 0, 0.3226], ["O", "8j", 0.0855, 0.2542, 0.0043]]}}, "values": {"formation_energy_eV_per_atom": -2.325, "energy_above_hull_meV_per_atom": 0, "cohesive_energy_eV_per_atom": 5.32, "band_gap_eV": 0.0, "states_at_fermi_level_per_eV_per_atom": 0.08, "unenhanced_sommerfeld_coefficient_mJ_per_K2_per_mol_of_atoms": 0.19, "density_g_per_cm3": 5.9, "volume_Å3_per_atom": 13.71, "magnetic_order": "antiferromagnetic", "kind_of_order_is_decided_in_this_method": true, "net_moment_μB_per_formula_unit": 0.0, "dimensions_of_bonding": 3, "is_polar": false, "nearest_neighbours_Å": {"Ru–O": 1.92, "Rh–O": 1.98, "Sr–O": 2.41}, "neighbours": {"Sr1, Sr2 and Sr3": "9 O at 2.41 to 2.81 Å", "Rh": "6 O (4 at 1.98 and 2 at 2.07 Å) [RhO₆ octahedron]", "Ru": "6 O (2 at 1.92, 2 at 1.94 and 2 at 2.04 Å) [RuO₆ octahedron]", "O1": "2 Ru at 1.94 Å (180° apart) and 4 Sr (2 at 2.71 and 2 at 2.72 Å)", "O2": "1 Rh at 2.07 Å and 5 Sr (1 at 2.41 and 4 at 2.71 to 2.76 Å)", "O3": "1 Ru at 2.04 Å and 5 Sr (1 at 2.44 and 4 at 2.76 to 2.79 Å)", "O4": "1 Ru at 2.04 Å and 5 Sr (1 at 2.46, 3 at 2.76 and 1 at 2.81 Å)", "O5": "1 Ru at 1.92 Å, 1 Rh at 1.98 Å (Ru–O–Rh 179°) and 4 Sr (1 at 2.65, 2 at 2.67 and 1 at 2.69 Å)"}, "shortest_distances_of_other_pairs_Å": {"Sr–Rh": 3.28, "Sr–Ru": 3.32, "Sr–Sr": 3.67, "Ru–Ru": 3.88, "Rh–Ru": 3.9}, "lowest_mixture_of_other_formulas": [{"formula": "Sr10RhRu4O20", "space_group": "I4/m", "share_of_atoms": 0.758, "formation_energy_eV_per_atom": -2.337, "structure_is_by_analogy": true}, {"formula": "Sr8Rh3RuO16", "space_group": "I-4", "share_of_atoms": 0.242, "formation_energy_eV_per_atom": -2.268, "structure_is_from": "the Materials Project"}], "energy_above_that_mixture_meV_per_atom": -4}, "notes_on_the_results": {"notes": ["The states at the Fermi level are averaged over about 0.1 eV. Its bands overlap so little that this average may be what gives it most of them, so they and the Sommerfeld coefficient are only rough.", "Through its 9 O, Sr1 shares faces with 5 Sr, 1 Rh and 3 Ru, edges with 4 Sr, and corners with 8 Sr and 1 Rh. Through its 9 O, Sr2 shares faces with 5 Sr, 1 Rh and 3 Ru, edges with 4 Sr, and corners with 8 Sr and 1 Ru. Through its 9 O, Sr3 shares faces with 5 Sr, 2 Rh and 2 Ru, edges with 4 Sr, and corners with 8 Sr and 1 Ru. Through its 6 O, Rh shares faces with 8 Sr, and corners with 2 Sr and 4 Ru. Through its 6 O, Ru shares faces with 8 Sr, and corners with 2 Sr, 2 Rh and 2 Ru (Ru–O–Ru 180°).", "The relaxed crystal is itself among the listed phases, one built by analogy with a form of Sr₆ZnRu₂O₁₂.", "In its magnetic order, a distortion strains the crystal by up to 0.8% and shifts atoms by up to 0.04 Å, which is averaged out in the structure that is given. Before that averaging, Ru has 6 O at 1.90 to 2.04 Å.", "Any gap is under 0.05 eV, as the valence and conduction bands touch or nearly do."]}, "run_times": {"relaxation_and_ground_state": ["The learned potential PET-MAD, first guess at the structure, which DFT may not use (21 atoms): 15 s on 4 vCPUs (AMD EPYC).", "r²SCAN single point (21 atoms, 36 k-points, spin-polarised): 27 s on 4 vCPUs (AMD EPYC).", "r²SCAN single point, 22 runs: from 6 s (21 atoms, 100 k-points, light settings) to 2.6 min (42 atoms, 180 k-points, spin-polarised) on 16 vCPUs (AMD EPYC), summing to 13 min.", "r²SCAN relaxation, 4 runs: from 19 s (21 atoms, 144 k-points, 6 steps) to 4.1 min (42 atoms, 100 k-points, spin-polarised, 7 steps) on 16 vCPUs (AMD EPYC), summing to 7.9 min.", "r²SCAN single point with band energies, 3 runs (42 atoms, 180 k-points, spin-polarised): from 2.5 min (bands at 30 k-points) to 4.3 min (bands at 245 k-points) on 16 vCPUs (AMD EPYC), summing to 10 min.", "Together these used 8.4 vCPU-hours."]}}